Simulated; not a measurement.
{"formula": "Rb2Be2Si2O7", "space_group": "Pnn2", "property": "refractive index and optical absorption", "method": {"name": "r²SCAN by independent particles, moved to HSE06's gap, without excitons, local fields, phonons or spin–orbit coupling", "program": "dft", "known_error": "In our tests on 54 crystals with direct gaps over 1.2 eV, it missed the refractive index measured below the gap by 3% on average, while Abbe numbers were about a quarter too high, and absorption near the edge was often only half the measured."}, "notes": ["The onsets share the error of HSE06's gap. In our tests on 19 crystals other than halides to which it gave over 6 eV, HSE06 missed the measured gap, mostly an edge of absorption, by 0.65 eV on average, and was usually too narrow.", "The remaining notes are on the crystal's structure and ground state.", "The gap in r²SCAN is typically 20 to 30% too narrow, by our tests."], "values": {"refractive_index_at_long_wavelengths": 1.54, "electronic_permittivity": 2.37, "refractive_index_at_589_nm": 1.55, "birefringence_at_long_wavelengths": 0.001, "birefringence_at_589_nm": 0.001, "abbe_number": 77, "onset_of_direct_absorption_at_1_per_μm_eV": 7.48, "onset_above_band_gap_eV": 1.25, "onset_of_direct_absorption_at_10_per_μm_eV": 8.18, "direct_absorption_at_589_nm_per_μm": 0, "efficiency_of_an_ideal_solar_cell_0.5_μm_thick_by_direct_absorption_percent": 0.0}, "structure": {"cell": {"a": 5.146, "b": 8.307, "c": 8.917}, "sites": [["Rb", "2a", 0, 0, 0], ["Rb", "2b", 0, 0.5, 0.0518], ["Be", "4c", 0.0026, 0.257, 0.6869], ["Si", "4c", 0.0022, 0.1976, 0.3561], ["O", "2a", 0, 0, 0.3665], ["O", "4c", 0.0765, 0.2634, 0.5208], ["O", "4c", 0.215, 0.2461, 0.8064], ["O", "4c", 0.2166, 0.2499, 0.2334]], "relaxed_in": "r²SCAN", "starting_structure": "a calculated one from the Materials Project"}, "ground_state": {"method": "r²SCAN", "program": "dft", "energy_above_hull_meV_per_atom": 2, "magnetic_order": "none"}, "notes_on_the_results": {"notes": ["Every transition is moved up by 1.14 eV, which makes the least direct gap 6.24 eV, as in HSE06. That is also its band gap.", "The transition across r²SCAN's least direct gap, at Γ, is forbidden or nearly so: its Kane energy 2|p|²/m is under 0.01 eV. The first transition at that point whose mean Kane energy is 1 eV or more lies 1.24 eV higher.", "Direct absorption that is under 1 per μm, but can still matter in a thick piece, begins at the least direct gap of 6.24 eV.", "Some polarisation reaches 1 per μm at 7.45 eV, and at 7.81 eV all of them do, a spread of 0.37 eV. By axis, it is first reached at 7.45 eV along a, 7.81 eV along b and 7.47 eV along c.", "Up to 13 eV, the mean ε₂, smoothed, has peaks of 1.0 at 8.5 eV, 2.1 at 10.2 eV and 2.6 at 11.1 eV."]}, "run_times": {"this_property": ["HSE06 single point with band energies (26 atoms, 16 k-points, bands at 1 k-point): 30 s on 16 vCPUs (AMD EPYC).", "r²SCAN single point with independent-particle optics, 2 runs (26 atoms, 54 k-points): 39 s (1 k-point for the optics, 51 empty bands) and 9.0 min (81 empty bands) on 4 vCPUs (AMD EPYC).", "Together these used 47 vCPU-minutes."]}}